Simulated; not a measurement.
{"formula": "C3H4N2OS", "space_group": "P2_1/c", "property": "electric field gradients and quadrupole couplings", "method": {"name": "r²SCAN+rVV10", "program": "dft", "known_error": "In our tests on 74 crystals, 83 quadrupole couplings of various elements lay typically 10% from the measured ones, and within 25% four times in five, though small ones can be far off."}, "notes": ["The gradients are for atoms at rest. Vzz is the tensor's principal value of largest size. A coupling is the size of eQVzz/h, for the isotope's tabulated quadrupole moment Q (Stone, IAEA, INDC(NDS)-0833, 2021). A site's number counts its element's sites in the structure's order.", "Our tests had no ²H, and no ¹⁴N in a molecule. Where water or a CH₃, NH₃ or NH₄ group turns, a measured coupling is an average, and can be far smaller.", "The remaining notes are on the crystal's structure and ground state.", "In a crystal of molecules, the gap in r²SCAN+rVV10 was typically 35 to 45% narrower than by G₀W₀ in our tests."], "caution": "Some of these results are doubtful; see the notes after them.", "values": {"sites": {"C1": {"Vzz_1e21_V_per_m2": 2.74, "asymmetry": 0.31}, "C2": {"Vzz_1e21_V_per_m2": 3.03, "asymmetry": 0.4}, "C3": {"Vzz_1e21_V_per_m2": 3.76, "asymmetry": 0.17}, "H1": {"Vzz_1e21_V_per_m2": 2.81, "asymmetry": 0.05, "isotope": "2H", "quadrupole_coupling_size_MHz": 0.194, "highest_NQR_line_MHz": 0.148}, "H2": {"Vzz_1e21_V_per_m2": 2.66, "asymmetry": 0.21, "isotope": "2H", "quadrupole_coupling_size_MHz": 0.184, "highest_NQR_line_MHz": 0.147}, "H3": {"Vzz_1e21_V_per_m2": 2.56, "asymmetry": 0.05, "isotope": "2H", "quadrupole_coupling_size_MHz": 0.177, "highest_NQR_line_MHz": 0.135}, "H4": {"Vzz_1e21_V_per_m2": 2.96, "asymmetry": 0.19, "isotope": "2H", "quadrupole_coupling_size_MHz": 0.204, "highest_NQR_line_MHz": 0.163}, "O": {"Vzz_1e21_V_per_m2": -13.7, "asymmetry": 0.31, "isotope": "17O", "quadrupole_coupling_size_MHz": 8.45, "highest_NQR_line_MHz": 2.49}, "N1": {"Vzz_1e21_V_per_m2": -5.16, "asymmetry": 0.93, "Vzz_axis": "at 59° to its shortest bond (to C)", "isotope": "14N", "quadrupole_coupling_size_MHz": 2.55, "highest_NQR_line_MHz": 2.51}, "N2": {"Vzz_1e21_V_per_m2": -5.63, "asymmetry": 0.54, "Vzz_axis": "at 88° to the line to its nearest atom, an H", "isotope": "14N", "quadrupole_coupling_size_MHz": 2.78, "highest_NQR_line_MHz": 2.46}, "S": {"Vzz_1e21_V_per_m2": -21.8, "asymmetry": 0.82, "isotope": "33S", "quadrupole_coupling_size_MHz": 36.6, "highest_NQR_line_MHz": 20.2}}}, "structure": {"cell": {"a": 3.846, "b": 8.927, "c": 13.296, "beta": 103.2}, "sites": [["C", "4e", 0.0546, 0.1514, 0.2146], ["C", "4e", 0.1394, 0.7875, 0.4531], ["C", "4e", 0.2003, 0.1923, 0.7059], ["H", "4e", 0.0953, 0.6497, 0.2251], ["H", "4e", 0.2216, 0.5662, 0.0727], ["H", "4e", 0.2692, 0.0685, 0.2331], ["H", "4e", 0.4193, 0.7455, 0.1017], ["O", "4e", 0.4162, 0.136, 0.7795], ["N", "4e", 0.0763, 0.1235, 0.6139], ["N", "4e", 0.2823, 0.671, 0.0486], ["S", "4e", 0.2312, 0.6103, 0.4088]], "relaxed_in": "r²SCAN+rVV10", "starting_structure": "a measured one from the Crystallography Open Database"}, "ground_state": {"method": "r²SCAN+rVV10", "program": "dft", "energy_above_hull_meV_per_atom": 129, "magnetic_order": "none"}, "notes_on_the_results": {"notes": ["By Löwdin's projections, N1's p orbital along the axis of Vzz holds 1.52 electrons, and the two across it 1.24 each on average; N2's p orbital along the axis of Vzz holds 1.59 electrons, and the two across it 1.30 each on average. These counts move charge from anions to cations, so they compare only between sites with like neighbours, and to about 0.03 electron. In our tests such counts followed large changes of a gradient, but not always those of about 10%.", "Where the asymmetry is near 1, Vzz's sign and axis say little.", "The remaining notes are on the crystal's structure and ground state.", "Another structure of this formula, a measured one (COD 1551803) in space group P-1, made of separate C₃H₄ON₂S molecules whose atoms are bonded differently, lies 8 meV per atom below the crystal."]}, "run_times": {"this_property": ["r²SCAN+rVV10 single point with electric field gradients (44 atoms, 84 k-points): 14 s on 16 vCPUs (Intel Xeon).", "r²SCAN+rVV10 single point (44 atoms, 84 k-points): 17 s on 16 vCPUs (Intel Xeon).", "Together these used 8.3 vCPU-minutes."]}}